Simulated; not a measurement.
{"formula": "Mn2CuAu9", "space_group": "P4/mmm", "property": "altermagnetism and spin splitting", "method": {"name": "r²SCAN", "program": "dft", "known_error": "Its classing of a given order agreed with a second analysis for all 137 antiferromagnets in our tests, so it is as sure as the calculated order and structure."}, "notes": ["The values leave out spin–orbit coupling.", "The remaining notes are on the crystal's structure and ground state.", "r²SCAN can give a metal moments that are too large, or that the real one lacks, and can choose the wrong order."], "caution": "The crystal's structure or ground state is in some doubt; see the notes after the results.", "structure": {"cell": {"a": 4.071, "c": 12.123}, "sites": [["Mn", "2g", 0, 0, 0.3297], ["Cu", "1a", 0, 0, 0], ["Au", "1c", 0.5, 0.5, 0], ["Au", "2e", 0, 0.5, 0.5], ["Au", "2h", 0.5, 0.5, 0.3311], ["Au", "4i", 0, 0.5, 0.1628]], "relaxed_in": "r²SCAN", "starting_structure": "a calculated one from the Alexandria database"}, "values": {"is_altermagnet": false, "largest_spin_moment_within_a_sphere_μB": 4.39}, "ground_state": {"method": "r²SCAN", "program": "dft", "energy_above_hull_meV_per_atom": 39, "magnetic_order": "antiferromagnetic"}, "notes_on_the_results": {"notes": ["In the calculated order, spins are opposed in half of the Mn–Mn pairs at 4.07 Å and in none at 4.13 Å. The real crystal's pattern can be another.", "It isn't an altermagnet, since a translation takes one spin's atoms to the other's, which makes the two spins' bands the same at every k-point. None of the orders that were searched is one.", "The remaining notes are on the crystal's structure and ground state.", "In its magnetic order, a distortion strains the crystal by up to 0.2%, which is averaged out in the structure that is given."]}}